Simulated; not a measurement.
{"film": "amorphous Ga–Zn oxide (Ga:Zn = 1:1)", "defect": "two H in an oxygen vacancy", "method": "Plane-wave PAW DFT in our DFT code, at the one k-point (¼, ¼, ¼) and at the film's own fixed lattice. r²SCAN found the structures, with the middle of a smooth cutoff at 330 eV in the searches and then at 540 eV. HSE06, DD-PBE0 and HISS are single points at those structures, at 510 eV. DD-PBE0 has 1/ε∞ = 0.306 of exact exchange, by the film's calculated ε∞, and HISS is a double range-separated hybrid. An even number of electrons was relaxed without spin, and then tested for a lower magnetic state in r²SCAN, but in the hybrids only at saddles with a narrow gap. \"HSE06, relaxed\" is no single point, but has each structure converged again in HSE06. At each charge DFT relaxed starting structures about the site, and for a full shell that stayed there a learned potential proposed more. The lowest form at the site was taken, which needn't be the lowest in the cell. Where hops were searched, it then settled, step by step, into any lower minimum that it reaches with its electrons kept, either over less than 0.2 eV or, if that minimum is no hop away, by a way no higher than its lowest hop. Values are for the settled form unless they say otherwise. At charge 0 only forms with both H on metals were searched, and others may lie lower. At +2, which was searched less widely, the pair is H₂, or one H on metal with a hydroxyl near it. A formation energy has the Fermi level at the conduction edge, counts O from ½O₂ and H from ½H₂ at rest, and has Kumagai and Oba's correction for a charge's images. A level (q/q′) is the Fermi level at which those charges tie. Levels are counted from the same method's conduction edge in the perfect cell, with its atoms at rest, so a negative one is in the gap and a positive one in the band. A hop moves an O or H by over 1.5 Å to another site, or changes what an H is bonded to. It keeps any trapped electrons at every minimum and saddle on its way, and in r²SCAN has a barrier back of at least 0.15 eV. Its barrier is r²SCAN's highest saddle over the start, with no zero-point energy or correction for images. Where it has several, those within 0.1 eV of that one were tested too, and some lower ones, as where its prefactor is large. Its rate adds the waiting time over any of them that lengthens the wait by a quarter or more in some method. An untested one may still be the slowest. A rate is along that one way, and counts no time in any minimum but the start. A hop's end may fall further. A single hop may be undone, so these aren't the activation energies of diffusion. Rates are from harmonic transition-state theory with quantum modes and no thermal expansion, times Skodje and Truhlar's tunnelling factor for a parabolic barrier. A prefactor is one saddle's rate divided by exp(−barrier/kT), so it includes the zero-point energy, which the barrier leaves out. Every method's rate has r²SCAN's prefactor, in which any other mode within 15 cm⁻¹ of zero counts as 15. A site that has no such form, as one that traps nothing, has no value. A hop is a site's lowest of its sort in r²SCAN, even where the defect would sooner ionise. A site has no value where none of that sort was converged, and may have none where its search suggests a lower one, so those that have one needn't be typical. Nor has it one in a method in which the hop is shallow, with a filled level at its start or a counted saddle over the conduction edge or within 0.3 eV of it. Two sites of a cell that give the same values, as where they lead to one form, count once. Each quantity is over the sites that have it in all the methods shown, and a method that lacks over a fifth of its sites isn't shown. Sites are grouped by the metals about the vacant site, the hydroxyl's O or the hydride, and for a level about the O that was taken out.", "film's_making": "The film is modelled by 8 cubic, periodic and stoichiometric cells of 162 atoms, with no surface and no hydrogen of their own. A learned potential cooled each from a melt, at 10 K/ps from 1,900 to 700 K, at no pressure. r²SCAN relaxed the cells to zero pressure, though a cube keeps a shear stress of about 1 GPa, and aged them: it put a vacancy (neutral, and +2) or a proton at each O, or a hydride beside each metal atom, relaxed, undid that and relaxed again, and kept any form that was over 0.04 eV lower with no O–O or metal–metal bond. A wider search can still find lower ones. A sputtered or ALD film isn't made so, and its structure may differ.", "known_errors": {"levels": "At 34 sites r²SCAN's search was repeated with twice the effort and another seed. Of their 60 forms, 49 kept their energy within 0.05 eV. Seven came out lower, by up to 0.4 eV (about 30% of r²SCAN's gap), and four higher, by up to 0.75. Forms in five compositions were relaxed again in cells eight times as large, in r²SCAN at the lower cutoff and with no new search. Some bare vacancies then gave their electrons to the band, and fell by 0.4 to 1.5 eV (30% of r²SCAN's gap or more), so the small cell can hold forms that a film wouldn't. They were all three neutral ones whose filled level lay within 0.3 eV of the conduction edge, three of 13 from there to 0.7, and seven of nine at +1 within 0.6, but none of 13 deeper forms. With electrons kept at the defect, 39 levels moved by 0.05 eV (root mean square; 4% of that gap), and 81 formation energies by 0.06, but 20 others, in which more than five atoms move over 0.5 Å, by 0.18 (15%). At the same structures, 16 r²SCAN levels differed in VASP by 0.04 eV, and 40 formation energies by 0.07 (root mean squares; 3 and 5% of the gap). From each method's conduction edge, 29 levels lay on average 0.57 eV higher in r²SCAN than in the RPA with G₀W₀'s edge, and 0.40 higher in HSE06 (19 and 14% of G₀W₀'s gap). DD-PBE0's and HISS's differed from the RPA's by 2 and 5% of it (root mean squares), though their gaps are 17% wider.", "hops": "At 34 sites r²SCAN's search was repeated with twice the effort and another seed. Of their 50 lowest barriers, 37 stayed within 0.05 eV. The rest moved by a median of 24%, and three several-fold, mostly as the defect began in another form. At the full cutoff and with opposite finite differences, 12 hops' r²SCAN prefactors moved by 0.08 of a decade (root mean square; 20%), but the harmonic approximation itself wasn't tested. Converged again in cells eight times as large, in r²SCAN at the lower cutoff, 61 barriers moved by 0.10 eV (root mean square; 12% of their mean), and most where the defect rearranges the film widely. Nine more had saddles whose filled level lay over r²SCAN's conduction edge or within 0.3 eV of it, and at least four of those ionised. Even with their electrons kept at the defect, the nine fell by 25% on average (17% in HSE06 at those structures), and two by over 75%. At the same structures, 31 r²SCAN barriers differed in VASP by 0.05 eV (root mean square; 6%). Against the RPA at the same structures, 36 barriers of defects with H were on average 12% lower in r²SCAN, and 7 to 8% in HSE06 and DD-PBE0, while HISS's scattered by 12%. For 24 of bare vacancies, the root mean square difference was 5% in HSE06 and DD-PBE0, 10% in r²SCAN and 14% in HISS."}, "lab_check": {"levels": "We found no measured thermodynamic level or formation energy of this defect in an amorphous film, so those and their trends with composition are unchecked. HSE06's gap of amorphous InGaZnO₄ is 21% under measured ones, and DD-PBE0's and HISS's are 8 to 9% over.", "hops": "We found no measured barrier or rate that is known to be this defect's, so these values are unchecked. Models of films' anneals and transistors' drift that were built on like calculations have missed their tests against measurements."}, "density_g/cm³": 5.17, "sites": "8 in 8 cells, each chosen at random, apart from its cell's others", "mean_gap_eV": {"r²SCAN": 1.71, "HSE06": 2.94, "DD-PBE0": 4.21, "HISS": 3.86, "HSE06, relaxed": 2.97}, "sites_that_trap_no_further_electrons_in_r²SCAN,_which_alone_searched_them": 0, "other_sites_by_their_stable_charge_at_the_conduction_edge,_before_any_hop": {"r²SCAN": {"+2": 5, "0": 3}, "HSE06": {"0": 5, "+2": 3}, "DD-PBE0": {"0": 8}, "HISS": {"0": 7, "+2": 1}, "HSE06, relaxed": {"0": 5, "+2": 3}}, "the level (+2/0) from the conduction edge, in eV": {"sites": 8, "mean": {"r²SCAN": 0.2, "HSE06": -0.03, "DD-PBE0": -0.55, "HISS": -0.4, "HSE06, relaxed": -0.05}, "standard_deviation": {"r²SCAN": 0.27, "HSE06": 0.28, "DD-PBE0": 0.29, "HISS": 0.31, "HSE06, relaxed": 0.28}, "least": {"r²SCAN": -0.1, "HSE06": -0.35, "DD-PBE0": -0.91, "HISS": -0.83, "HSE06, relaxed": -0.35}, "most": {"r²SCAN": 0.62, "HSE06": 0.43, "DD-PBE0": -0.08, "HISS": 0.12, "HSE06, relaxed": 0.4}}, "the level (+2/0) from the conduction edge once each charge has made the most downhill of its lowest few hops, if any, in eV": {"sites": 8, "mean": {"r²SCAN": 0.1, "HSE06": -0.15, "DD-PBE0": -0.66, "HISS": -0.49, "HSE06, relaxed": -0.16}, "standard_deviation": {"r²SCAN": 0.18, "HSE06": 0.19, "DD-PBE0": 0.2, "HISS": 0.22, "HSE06, relaxed": 0.19}, "least": {"r²SCAN": -0.1, "HSE06": -0.39, "DD-PBE0": -0.92, "HISS": -0.83, "HSE06, relaxed": -0.41}, "most": {"r²SCAN": 0.31, "HSE06": 0.04, "DD-PBE0": -0.46, "HISS": -0.25, "HSE06, relaxed": 0.02}}, "the formation energy at charge +2, in eV": {"sites": 8, "mean": {"r²SCAN": 3.64, "HSE06": 4.08, "DD-PBE0": 5.17, "HISS": 5.07, "HSE06, relaxed": 4.11}, "standard_deviation": {"r²SCAN": 0.5, "HSE06": 0.55, "DD-PBE0": 0.57, "HISS": 0.58, "HSE06, relaxed": 0.55}, "least": {"r²SCAN": 3.13, "HSE06": 3.55, "DD-PBE0": 4.57, "HISS": 4.42, "HSE06, relaxed": 3.57}, "most": {"r²SCAN": 4.59, "HSE06": 5.15, "DD-PBE0": 6.29, "HISS": 6.27, "HSE06, relaxed": 5.18}}, "the formation energy at charge 0, in eV": {"sites": 8, "mean": {"r²SCAN": 4.05, "HSE06": 4.02, "DD-PBE0": 4.06, "HISS": 4.27, "HSE06, relaxed": 4.01}, "standard_deviation": {"r²SCAN": 0.36, "HSE06": 0.38, "DD-PBE0": 0.41, "HISS": 0.46, "HSE06, relaxed": 0.38}, "least": {"r²SCAN": 3.33, "HSE06": 3.29, "DD-PBE0": 3.27, "HISS": 3.37, "HSE06, relaxed": 3.29}, "most": {"r²SCAN": 4.51, "HSE06": 4.5, "DD-PBE0": 4.56, "HISS": 4.82, "HSE06, relaxed": 4.49}}, "the energy of filling the same site's vacancy from H₂, from charge 0 to 0, for each H and with electrons at the conduction edge, in eV": {"sites": 8, "mean": {"r²SCAN": 0.05, "HSE06": 0.1, "DD-PBE0": 0.07, "HISS": 0.02, "HSE06, relaxed": 0.1}, "standard_deviation": {"r²SCAN": 0.26, "HSE06": 0.27, "DD-PBE0": 0.28, "HISS": 0.29, "HSE06, relaxed": 0.27}, "least": {"r²SCAN": -0.25, "HSE06": -0.21, "DD-PBE0": -0.27, "HISS": -0.38, "HSE06, relaxed": -0.21}, "most": {"r²SCAN": 0.41, "HSE06": 0.49, "DD-PBE0": 0.45, "HISS": 0.43, "HSE06, relaxed": 0.48}}, "the energy of filling the same site's vacancy from H₂, from charge +2 to 0, for each H and with electrons at the conduction edge, in eV": {"sites": 8, "mean": {"r²SCAN": -0.32, "HSE06": -0.55, "DD-PBE0": -1.08, "HISS": -0.94, "HSE06, relaxed": -0.56}, "standard_deviation": {"r²SCAN": 0.28, "HSE06": 0.31, "DD-PBE0": 0.32, "HISS": 0.36, "HSE06, relaxed": 0.31}, "least": {"r²SCAN": -0.67, "HSE06": -0.93, "DD-PBE0": -1.49, "HISS": -1.42, "HSE06, relaxed": -0.94}, "most": {"r²SCAN": 0.06, "HSE06": -0.14, "DD-PBE0": -0.62, "HISS": -0.37, "HSE06, relaxed": -0.16}}, "the barrier of the lowest hop found at charge 0 (H moves among the metals), in eV": {"sites": 7, "mean": {"r²SCAN": 1.01, "HSE06": 1.03, "DD-PBE0": 1.05, "HISS": 1.12, "HSE06, relaxed": 1.03}, "standard_deviation": {"r²SCAN": 0.56, "HSE06": 0.58, "DD-PBE0": 0.61, "HISS": 0.66, "HSE06, relaxed": 0.58}, "least": {"r²SCAN": 0.36, "HSE06": 0.34, "DD-PBE0": 0.32, "HISS": 0.3, "HSE06, relaxed": 0.34}, "most": {"r²SCAN": 1.86, "HSE06": 1.89, "DD-PBE0": 1.99, "HISS": 2.19, "HSE06, relaxed": 1.89}}, "log10 of the rate per second of the lowest hop found at charge 0 (H moves among the metals), at 100 °C": {"sites": 7, "mean": {"r²SCAN": 0.0, "HSE06": -0.2, "DD-PBE0": -0.5, "HISS": -1.4, "HSE06, relaxed": -0.3}, "standard_deviation": {"r²SCAN": 7.0, "HSE06": 7.3, "DD-PBE0": 7.7, "HISS": 8.4, "HSE06, relaxed": 7.3}}, "log10 of the rate per second of the lowest hop found at charge 0 (H moves among the metals), at 250 °C": {"sites": 7, "mean": {"r²SCAN": 3.9, "HSE06": 3.7, "DD-PBE0": 3.5, "HISS": 2.8, "HSE06, relaxed": 3.6}, "standard_deviation": {"r²SCAN": 4.9, "HSE06": 5.2, "DD-PBE0": 5.4, "HISS": 6.0, "HSE06, relaxed": 5.2}}, "log10 of the rate per second of the lowest hop found at charge 0 (H moves among the metals), at 400 °C": {"sites": 7, "mean": {"r²SCAN": 6.0, "HSE06": 5.8, "DD-PBE0": 5.7, "HISS": 5.2, "HSE06, relaxed": 5.8}, "standard_deviation": {"r²SCAN": 3.8, "HSE06": 4.0, "DD-PBE0": 4.2, "HISS": 4.6, "HSE06, relaxed": 4.0}}, "the barrier of the lowest hop found at charge 0 (from two H on metals to H₂), in eV": {"sites": 7, "mean": {"r²SCAN": 1.36, "HSE06": 1.44, "DD-PBE0": 1.51, "HISS": 1.61, "HSE06, relaxed": 1.44}, "standard_deviation": {"r²SCAN": 0.29, "HSE06": 0.31, "DD-PBE0": 0.33, "HISS": 0.36, "HSE06, relaxed": 0.31}, "least": {"r²SCAN": 0.89, "HSE06": 0.89, "DD-PBE0": 0.9, "HISS": 0.89, "HSE06, relaxed": 0.89}, "most": {"r²SCAN": 1.71, "HSE06": 1.76, "DD-PBE0": 1.82, "HISS": 1.88, "HSE06, relaxed": 1.76}}, "log10 of the rate per second of the lowest hop found at charge 0 (from two H on metals to H₂), at 100 °C": {"sites": 7, "mean": {"r²SCAN": -4.0, "HSE06": -5.0, "DD-PBE0": -6.0, "HISS": -7.3, "HSE06, relaxed": -5.0}, "standard_deviation": {"r²SCAN": 4.0, "HSE06": 4.3, "DD-PBE0": 4.4, "HISS": 4.8, "HSE06, relaxed": 4.2}}, "log10 of the rate per second of the lowest hop found at charge 0 (from two H on metals to H₂), at 250 °C": {"sites": 7, "mean": {"r²SCAN": 1.1, "HSE06": 0.3, "DD-PBE0": -0.4, "HISS": -1.3, "HSE06, relaxed": 0.3}, "standard_deviation": {"r²SCAN": 2.9, "HSE06": 3.1, "DD-PBE0": 3.2, "HISS": 3.5, "HSE06, relaxed": 3.1}}, "log10 of the rate per second of the lowest hop found at charge 0 (from two H on metals to H₂), at 400 °C": {"sites": 7, "mean": {"r²SCAN": 3.9, "HSE06": 3.3, "DD-PBE0": 2.8, "HISS": 2.0, "HSE06, relaxed": 3.3}, "standard_deviation": {"r²SCAN": 2.3, "HSE06": 2.5, "DD-PBE0": 2.6, "HISS": 2.8, "HSE06, relaxed": 2.5}}, "the barrier of the lowest hop found at charge 0 (from two H on metals to one H on metal and a hydroxyl), in eV": {"sites": 5, "mean": {"r²SCAN": 1.46, "HSE06": 1.49, "DD-PBE0": 1.55, "HISS": 1.67, "HSE06, relaxed": 1.49}, "standard_deviation": {"r²SCAN": 0.08, "HSE06": 0.1, "DD-PBE0": 0.12, "HISS": 0.17, "HSE06, relaxed": 0.1}, "least": {"r²SCAN": 1.38, "HSE06": 1.38, "DD-PBE0": 1.39, "HISS": 1.42, "HSE06, relaxed": 1.38}, "most": {"r²SCAN": 1.55, "HSE06": 1.61, "DD-PBE0": 1.69, "HISS": 1.86, "HSE06, relaxed": 1.6}}, "log10 of the rate per second of the lowest hop found at charge 0 (from two H on metals to one H on metal and a hydroxyl), at 100 °C": {"sites": 5, "mean": {"r²SCAN": -5.4, "HSE06": -5.8, "DD-PBE0": -6.7, "HISS": -8.3, "HSE06, relaxed": -5.8}, "standard_deviation": {"r²SCAN": 0.9, "HSE06": 1.0, "DD-PBE0": 1.2, "HISS": 1.8, "HSE06, relaxed": 1.0}}, "log10 of the rate per second of the lowest hop found at charge 0 (from two H on metals to one H on metal and a hydroxyl), at 250 °C": {"sites": 5, "mean": {"r²SCAN": -0.1, "HSE06": -0.5, "DD-PBE0": -1.0, "HISS": -2.2, "HSE06, relaxed": -0.5}, "standard_deviation": {"r²SCAN": 0.7, "HSE06": 0.7, "DD-PBE0": 0.8, "HISS": 1.2, "HSE06, relaxed": 0.7}}, "log10 of the rate per second of the lowest hop found at charge 0 (from two H on metals to one H on metal and a hydroxyl), at 400 °C": {"sites": 5, "mean": {"r²SCAN": 2.9, "HSE06": 2.6, "DD-PBE0": 2.1, "HISS": 1.2, "HSE06, relaxed": 2.6}, "standard_deviation": {"r²SCAN": 0.6, "HSE06": 0.5, "DD-PBE0": 0.6, "HISS": 0.9, "HSE06, relaxed": 0.5}}}